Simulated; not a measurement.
{"formula": "KCu4AsS4", "space_group": "P2_1", "property": "relaxed structure and ground state", "method": {"name": "r²SCAN+D3", "program": "dft", "in_general": "The crystal is relaxed with density functional theory in a plane-wave PAW code, using r²SCAN+D3, with spin. That is r²SCAN, a meta-GGA functional, with the D3(BJ) correction for dispersion forces. DFT starts from a learned potential's guess (PET-MAD or PET-OMat) where that lies near the starting structure, and from the starting structure too where the guess goes far. A few collinear magnetic orders are tried wherever a moment survives, and the relaxation keeps the starting symmetry unless such an order lowers it. All this is at 0 K, for perfectly ordered crystals, without zero-point energy, spin–orbit coupling or a Hubbard U. D3 adds an attraction between pairs of atoms, whose strength goes by their elements and their numbers of neighbours. It is used with Becke–Johnson damping and without its three-body term. D4 has one, but its pair terms differ too, since they depend on charges and have other fitted numbers. In the binding between layers, chains or molecules, that difference outweighed the triples in about half of 38 crystals that we compared. For some elements the pairs' strength can change abruptly with the number of neighbours, which put steps of up to 75 meV per atom in the energies of their measured crystals as we scaled the cells. Such steps turned up with Cr, Mn, Fe, Co, Ni, Ge, Mo, Tc, Ru, Pd, In, Sn, W, Re, Tl and Pb, though seldom with some of them."}, "values": {"volume_Å3_per_atom": 18.78, "density_g_per_cm3": 4.39, "formation_energy_eV_per_atom": -0.456, "band_gap_eV": 1.37, "least_direct_gap_eV": 1.41, "magnetic_order": "none"}, "structure": {"cell": {"a": 6.432, "b": 6.318, "c": 9.466, "beta": 102.45}, "sites": [["K", "2a", 0.1783, 0, 0.1372], ["Cu", "2a", 0.1347, 0.4892, 0.3884], ["Cu", "2a", 0.2073, 0.1395, 0.5462], ["Cu", "2a", 0.4254, 0.1143, 0.8745], ["Cu", "2a", 0.4777, 0.8456, 0.5193], ["As", "2a", 0.3011, 0.6377, 0.747], ["S", "2a", 0.0357, 0.438, 0.6029], ["S", "2a", 0.1118, 0.9049, 0.8101], ["S", "2a", 0.3395, 0.4362, 0.95], ["S", "2a", 0.4387, 0.6208, 0.3393]], "relaxed_in": "r²SCAN+D3", "starting_structure": "a measured one from the Crystallography Open Database", "before_relaxation": {"space_group": "P2_1", "cell": {"a": 6.616, "b": 6.387, "c": 9.557, "beta": 103.38}, "sites": [["K", "2a", 0.1787, 0, 0.1367], ["Cu", "2a", 0.1379, 0.4965, 0.3891], ["Cu", "2a", 0.2065, 0.1414, 0.5634], ["Cu", "2a", 0.426, 0.1211, 0.8755], ["Cu", "2a", 0.4773, 0.8515, 0.5144], ["As", "2a", 0.2947, 0.6365, 0.7478], ["S", "2a", 0.035, 0.4436, 0.6034], ["S", "2a", 0.1169, 0.9042, 0.8069], ["S", "2a", 0.3341, 0.4398, 0.9491], ["S", "2a", 0.4385, 0.6191, 0.3415]]}}, "measured": ["Measured at an unlisted temperature: a = 6.616 Å, b = 6.387 Å, c = 9.557 Å and β = 103.38° (Yao et al., Journal of Solid State Chemistry, 2012; COD 1562758). The relaxed volume is 4.4% smaller. In the measured cell, the relaxed fractional coordinates put every atom within 0.17 Å of its measured place."], "notes_on_the_results": {"notes": ["Relaxed KCu₄AsS₄: space group P2_1, 20 atoms in the primitive cell, 18.78 Å³ per atom, 4.39 g/cm³", "Neighbours: K has 7 S at 3.09 to 3.55 Å, 2 Cu at 3.31 and 3.55 Å and 1 As at 3.40 Å [1 more As at 3.60 Å]. Cu1 has 4 S (3 at 2.25 to 2.28 and 1 at 3.05 Å) and 3 Cu (1 at 2.59, 1 at 2.62 and 1 at 2.65 Å) [CuS₄, with angles of 86 to 131°]. Cu2 has 4 S (3 at 2.26 to 2.31 and 1 at 3.08 Å) and 4 Cu (3 at 2.59 and 1 at 2.65 Å). Cu3 has 4 S at 2.26 to 2.38 Å [CuS₄ tetrahedron, angles 104 to 114°]. Cu4 has 2 S at 2.19 Å (164° apart), 3 Cu (2 at 2.59 and 1 at 2.62 Å) and 1 As at 2.95 Å. As has 3 S (1 at 2.24, 1 at 2.27 and 1 at 2.32 Å), 2 Cu at 2.95 and 3.28 Å and 1 K at 3.40 Å. S1 has 4 Cu (3 at 2.26 to 2.31 and 1 at 3.05 Å), 1 As at 2.32 Å and 1 K at 3.09 Å. S2 has 1 As at 2.24 Å, 3 Cu (1 at 2.25, 1 at 2.38 and 1 at 3.08 Å) and 2 K at 3.09 and 3.27 Å. S3 has 2 Cu at 2.26 and 2.29 Å, 1 As at 2.27 Å and 3 K (1 at 3.28, 1 at 3.40 and 1 at 3.55 Å). S4 has 5 Cu at 2.19 to 2.37 Å and 1 K at 3.29 Å.", "DFT ends in this structure both from the starting structure and from a learned potential's guess.", "Formation energy: −0.456 eV per atom, from bcc K (space group Im-3m), fcc Cu (space group Fm-3m), grey As (space group R-3m) and orthorhombic S₈ (space group Fddd).", "Magnetism: no moments survive from a start with parallel spins.", "Band gap (r²SCAN+D3): 1.37 eV, indirect, from a point near k = (0.15, 0, −0.1) to the zone-boundary point k = (0, 0, 0.5). The least direct gap is 1.41 eV, at a point near k = (0.2, 0, −0.17). Here k is in the reciprocal axes of the conventional cell."]}, "run_times": {"this_calculation": ["r²SCAN+D3 single point, 2 runs (20 atoms, 24 k-points, spin-polarised): 55 to 56 s each on 4 vCPUs (Intel Xeon).", "r²SCAN+D3 single point (20 atoms, 96 k-points): 17 s on 16 vCPUs (AMD EPYC).", "r²SCAN+D3 relaxation, 2 runs (20 atoms): 14 s (18 k-points, 5 steps) and 18 s (24 k-points, 8 steps) on 16 vCPUs.", "r²SCAN+D3 single point with band energies, 2 runs (20 atoms, 24 k-points): 16 s (bands at 22 k-points) and 30 s (bands at 76 k-points) on 16 vCPUs.", "r²SCAN+D3 single point with band energies (20 atoms, 24 k-points, bands at 11 k-points): 34 s on 4 vCPUs (Intel Xeon).", "s-dftd3, D3 dispersion energies at several volumes (20 atoms): 1 s on 4 vCPUs (AMD EPYC).", "Together these used 35 vCPU-minutes."]}}